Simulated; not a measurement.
{"formula": "BaRh2GaSn", "space_group": "I4mm", "property": "relaxed structure and formation energy", "method": {"name": "r²SCAN", "program": "dft", "known_error": "On alloys and other crystals with few anions or none in our tests, it missed measured formation enthalpies by 0.05 eV per atom and volumes by 1.5% on average. Its competing phases and elements may have used any of our builds. Put on one zero, their energies agreed within 0.13 meV per atom in nine of ten, but about one magnetic run in fifty ended in another state."}, "notes": ["A learned potential took the relaxation's first steps, and DFT finished it. No distortion of lower symmetry was looked for, except any that an order of spins or orbitals brings, so the crystal may be unstable against one.", "The values with spin–orbit coupling rest on a further run, with no atom moved. All the others leave it out.", "The hull is built from a list of measured and predicted phases of these elements, in the same method. Most of those were relaxed by a learned potential and then loosely by DFT, which in a few left the potential's cell as it was.", "In our tests the cohesive energies of 22 transition metals missed by 0.4 eV per atom on average, and a compound carries its elements' errors in proportion.", "The states at the Fermi level are averaged over about 0.1 eV.", "The formation energy is relative to bcc Ba, fcc Rh, α-Ga and grey Sn.", "Our list of phases has no other structure of this formula, so none was compared.", "r²SCAN puts grey tin, the reference for Sn, about 0.1 eV per atom too far below white tin, the metal (against the real difference in Mehl et al., arXiv:2010.07168). So a metal's formation energy can be about 0.1 eV too high for each Sn atom, as our fit to measured intermetallics also finds, with a wide scatter. That changes its energy above the hull only where elemental Sn is a competing phase."], "values": {"formation_energy_eV_per_atom": -0.685, "energy_above_hull_meV_per_atom": 21, "cohesive_energy_eV_per_atom": 4.49, "band_gap_eV": 0.0, "states_at_fermi_level_per_eV_per_atom": 0.38, "unenhanced_sommerfeld_coefficient_mJ_per_K2_per_mol_of_atoms": 0.88, "density_g_per_cm3": 7.78, "volume_Å3_per_atom": 22.7, "magnetic_order": "none", "formation_energy_with_spin_orbit_eV_per_atom": -0.684, "band_gap_with_spin_orbit_eV": 0.0, "states_at_fermi_level_with_spin_orbit_per_eV_per_atom": 0.38, "dimensions_of_bonding": 3, "is_polar": true, "nearest_neighbours_Å": {"Rh–Ga": 2.47, "Rh–Sn": 2.6, "Ba–Rh": 3.51}, "neighbours": {"Ba": "8 Rh (4 at 3.51 and 4 at 3.76 Å), 4 Ga at 3.54 Å and 4 Sn at 3.57 Å [1 more Sn at 4.07 Å]", "Rh": "2 Ga at 2.47 Å, 2 Sn at 2.60 Å, 4 Rh at 3.14 Å and 4 Ba (2 at 3.51 and 2 at 3.76 Å)", "Ga": "4 Rh at 2.47 Å, 1 Sn at 3.34 Å and 4 Ba at 3.54 Å", "Sn": "4 Rh at 2.60 Å, 1 Ga at 3.34 Å and 4 Ba at 3.57 Å [1 more Ba at 4.07 Å]"}, "lowest_mixture_of_other_formulas": [{"formula": "BaRh2Ga2", "space_group": "Fddd", "share_of_atoms": 0.5, "formation_energy_eV_per_atom": -0.747, "structure_is_by_analogy": true}, {"formula": "BaRh2Sn2", "space_group": "I4/mmm", "share_of_atoms": 0.5, "formation_energy_eV_per_atom": -0.663, "structure_is_by_analogy": true}], "energy_above_that_mixture_meV_per_atom": 21}, "structure": {"cell": {"a": 4.439, "c": 11.519}, "sites": [["Ba", "2a", 0, 0, 0], ["Rh", "4b", 0, 0.5, 0.2362], ["Ga", "2a", 0, 0, 0.643], ["Sn", "2a", 0, 0, 0.353]], "relaxed_in": "r²SCAN", "before_relaxation": {"source": "a calculated one from the Open Quantum Materials Database", "space_group": "I4mm", "cell": {"a": 4.478, "c": 11.528}, "sites": [["Ba", "2a", 0, 0, 0], ["Rh", "4b", 0, 0.5, 0.2371], ["Ga", "2a", 0, 0, 0.6415], ["Sn", "2a", 0, 0, 0.3558]]}}, "notes_on_the_results": {"notes": ["No lower state came from starting with parallel spins."]}, "run_times": {"relaxation_and_ground_state": ["The learned potential PET-MAD, first guess at the structure, which DFT may not use (5 atoms): 14 s on 4 vCPUs (AMD EPYC).", "r²SCAN single point, 5 runs (5 atoms): from 8 s (256 k-points, light settings) to 16 s (864 k-points) on 4 vCPUs (AMD EPYC), summing to 60 s.", "r²SCAN relaxation (5 atoms, 400 k-points, 5 steps): 18 s on 4 vCPUs (AMD EPYC).", "r²SCAN single point with band energies (5 atoms, 400 k-points, bands at 184 k-points): 26 s on 4 vCPUs (AMD EPYC).", "r²SCAN single point with density of states (5 atoms, 243 k-points, 1,944-point k-mesh for the density of states): 21 s on 4 vCPUs (AMD EPYC).", "r²SCAN+SOC single point with density of states (5 atoms, 243 k-points, 1,944-point k-mesh for the density of states): 20 s on 16 vCPUs (AMD EPYC).", "Together these used 15 vCPU-minutes."]}}